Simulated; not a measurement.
{"formula": "InCr2F6", "space_group": "C2", "property": "magnetic ordering temperature, exchange couplings and magnons", "method": {"name": "r²SCAN+U (U = 1 eV on Cr) fit to collinear orders' energies, with a classical Monte Carlo", "program": "The DFT code and UppASD 6.0.2", "known_error": "On oxides and fluorides with a U it was mostly too low, and came within a quarter of the measured ordering temperature for 7 of 9 in our first test but only 1 of 11 in a second, where it gave 0.1 to 2 times the measured one, and it was far too high for a ferromagnetic iodide."}, "notes": ["These values belong to the calculated collinear order, which may well not be the real one, and another order would have others.", "The couplings are from the energies of collinear orders, with the relaxed crystal held. 16 runs were made, in cells of up to 18 atoms. The k-meshes have 30 to 60 points.", "The Curie–Weiss temperature is much rougher than an ordering temperature, and can have the wrong sign where couplings compete.", "A coupling's neighbours are the number of such pairs that an atom of its first site has, on average.", "With a U the couplings and magnons may still be too strong. Classical spins order too low, which can hide that in the temperature.", "An element's sites are numbered as they come in the structure.", "The remaining notes are on the crystal's structure and ground state.", "In our tests on five chlorides and bromides, the gap in r²SCAN with a U was up to 1.5 eV too narrow. We have tested no fluoride, whose gap may be several eV too narrow.", "r²SCAN+U can choose the wrong magnetic order, or give one to a crystal that really has none."], "caution": "Some of these results are doubtful; see the notes after them.", "values": {"neel_temperature_K": 7.8, "mean_field_temperature_K": 55, "curie_weiss_temperature_K": 50, "model_keeps_the_order": true, "magnon_bandwidth_meV": 16, "fastest_magnon_speed_km_per_s": 0.53, "mean_spins_with_what_they_induce_μB": {"Cr1": 3.0, "Cr2": 4.0}, "chief_couplings": [{"pair": "Cr1–Cr2", "distance_Å": 3.04, "neighbours": 1, "spins": "opposed", "J_meV": -0.34}, {"pair": "Cr1–Cr2", "distance_Å": 3.19, "neighbours": 2, "spins": "parallel", "J_meV": 6.97}, {"pair": "Cr1–Cr1", "distance_Å": 5.64, "neighbours": 2, "spins": "parallel", "J_meV": -0.07}]}, "structure": {"cell": {"a": 5.642, "b": 9.044, "c": 5.865, "beta": 91.29}, "sites": [["In", "2a", 0, 0, 0], ["Cr", "2b", 0, 0.3257, 0.5], ["Cr", "2b", 0, 0.662, 0.5], ["F", "4c", 0.1227, 0.49, 0.6835], ["F", "4c", 0.1374, 0.1841, 0.6997], ["F", "4c", 0.2029, 0.815, 0.6568]], "relaxed_in": "r²SCAN+U (U = 1 eV on Cr)", "starting_structure": "a calculated one from the Alexandria database"}, "ground_state": {"method": "r²SCAN+U", "program": "dft", "energy_above_hull_meV_per_atom": 87, "magnetic_order": "antiferromagnetic", "kind_of_order_is_decided_in_this_method": false}, "notes_on_the_results": {"notes": ["They are fitted to E = −Σ J e·e over pairs of unit vectors, so a positive J favours parallel spins. There are 7 couplings, out to 5.9 Å, which take in those of longer bonds. Of the couplings, 4 are too small to tell from none, and taken as none. The fit has no separate term for one bond within that reach, at 5.87 Å, so its coupling is either missing or taken in by others. The fit misses the energies by 0.03 meV per spin, where those energies span 14 meV per spin.", "All of one atom's couplings add up to: Cr1 +14.1, Cr2 +14.3 meV. In such a sum each counts as positive where it favours this order. In the model, parallel spins lie 0.34 meV per spin above this order, with the structure held.", "In the model this order is stable against every small turn, so no spiral, canting or other order lies lower.", "In one direction its order has next to no stiffness, since its layers or chains are hardly coupled or since couplings cancel, and a lone layer or chain of such spins never quite orders. So the Monte Carlo's figure is only an estimate: the temperature at which the order spreads across the finite sample that was simulated, or across one of its layers. Whether and where the real crystal orders would depend on its anisotropy and on quantum fluctuations, which are left out.", "The magnons are from linear spin-wave theory without anisotropy. The long waves' speed in the slowest direction couldn't be settled.", "With the same couplings, quantum spins that all had one S would have mean-field and Curie–Weiss temperatures (S + 1)/S times as large as these classical ones. But the model's moments differ in size, and if the real spins do too, no such factor holds.", "The remaining notes are on the crystal's structure and ground state.", "The magnetic order is undecided, since the lowest states are too close to rank with confidence.", "The gap depends on the order: in r²SCAN+U and on the same k-points, another state, with a net moment of 7.0 μB per formula unit, has a gap that is 0.12 eV narrower."]}, "run_times": {"this_property": ["r²SCAN+U single point, 11 runs (spin-polarised): from 15 s (9 atoms, 60 k-points) to 30 s (18 atoms, 36 k-points) on 4 vCPUs (AMD EPYC), summing to 4.3 min.", "r²SCAN+U single point, 5 runs (18 atoms, spin-polarised): from 7 s (32 k-points) to 17 s (40 k-points) on 16 vCPUs (AMD EPYC), summing to 59 s.", "UppASD, classical Heisenberg Monte Carlo temperature scan with the model's ground state and spin waves (4 spins and 8 couplings per cell, supercells of some thousands of spins): 22 s on 16 vCPUs (AMD EPYC).", "Together these used 39 vCPU-minutes."]}}